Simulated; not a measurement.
{"formula": "Cd2Cr3O8", "space_group": "P-1", "property": "band gap", "method": {"name": "HSE06, without phonons or spin–orbit coupling", "program": "dft", "known_error": "In our tests on 44 magnetic insulators of 3d metals, HSE06 missed the measured gap, mostly an edge of absorption, by 0.7 eV on average, and was usually too wide."}, "notes": ["The least direct gap is taken within one spin.", "HSE06's band edges were sought on its k-mesh, at points where the ground state's bands lie at or near their edges, and where its own levels pointed to a narrower gap. So a place that symmetry doesn't fix is usually taken from those bands, and is only rough.", "HSE06 can hold up moments and open a false gap in a compound that is really a metal, as many with one d electron or a mixed valence are.", "Coordinates of k are in the reciprocal axes of the conventional cell.", "The remaining notes are on the crystal's structure and ground state.", "r²SCAN+U can choose the wrong magnetic order, or give one to a crystal that really has none.", "With a U, an order of the d orbitals can distort a crystal far more than it really does."], "structure": {"cell": {"a": 4.989, "b": 5.892, "c": 6.169, "alpha": 116.93, "beta": 109.55, "gamma": 90.57}, "sites": [["Cd", "2i", 0.1749, 0.716, 0.4377], ["Cr", "1a", 0, 0, 0], ["Cr", "2i", 0.4905, 0.7412, 0.0062], ["O", "2i", 0.0993, 0.1306, 0.8086], ["O", "2i", 0.1043, 0.68, 0.7903], ["O", "2i", 0.4178, 0.0949, 0.2002], ["O", "2i", 0.4627, 0.6078, 0.2069]], "relaxed_in": "r²SCAN+U (U = 1 eV on Cr)", "starting_structure": "a calculated one from the Open Quantum Materials Database"}, "values": {"band_gap_eV": 1.96, "gap_type": "indirect", "valence_top_at": "near k = (−0.38, 0.05, 0.07)", "conduction_bottom_at": "zone-boundary point k = (0, 0, 0.5)", "least_direct_gap_eV": 2.03, "least_direct_gap_at": "near k = (−0.45, 0.05, 0.07)", "sizes_of_the_largest_moments_within_atomic_spheres_μB": {"Cr": 1.73}}, "ground_state": {"method": "r²SCAN+U", "program": "dft", "energy_above_hull_meV_per_atom": 57, "band_gap_eV": 0.49, "magnetic_order": "ferromagnetic"}, "notes_on_the_results": {"notes": ["Both edges belong to the majority spin.", "The remaining notes are on the crystal's structure and ground state.", "The crystal's relaxation began in space group C2/m with 13 atoms in the primitive cell, and didn't keep that symmetry."]}, "run_times": {"this_property": ["HSE06 single point with band energies (13 atoms, 64 k-points, bands at 3 k-points, spin-polarised): 1.9 min on 16 vCPUs (Intel Xeon)."]}}